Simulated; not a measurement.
{"formula": "Ir4Zn2InSn", "space_group": "P4/mmm", "property": "Mössbauer parameters", "of": {"nucleus": "119Sn"}, "method": {"name": "r²SCAN", "program": "dft", "known_error": "In our tests its isomer shifts missed 27 measured ones by 0.12 mm/s on average, and its splittings were typically a quarter off, and too large for tin(II)."}, "notes": ["The parameters are for atoms at rest. Velocities are for the γ ray of 23.87 keV. The splitting has the sign of eQVzz, for the excited level's tabulated quadrupole moment Q of −132 mb (Stone, IAEA, INDC(NDS)-0833, 2021).", "The isomer shift is against CaSnO₃ or SnO₂, from the density at the nucleus by a straight line that is fitted to the measured shifts of 27 sites. How well it ranks similar crystals hasn't been tested.", "Spin–orbit coupling is left out, which can move the gradients at and beside Ir, In and Sn. In our tests it moved some heavy elements' by next to nothing, and Bi's in Bi₂Se₃ by over half."], "structure": {"cell": {"a": 4.411, "c": 6.248}, "sites": [["Ir", "4i", 0, 0.5, 0.2463], ["Zn", "1a", 0, 0, 0], ["Zn", "1d", 0.5, 0.5, 0.5], ["In", "1b", 0, 0, 0.5], ["Sn", "1c", 0.5, 0.5, 0]], "relaxed_in": "r²SCAN", "starting_structure": "a calculated one from the Open Quantum Materials Database"}, "values": {"sites": {"Sn": {"isomer_shift_mm_per_s": 0.99, "quadrupole_splitting_mm_per_s": -0.02, "Vzz_1e21_V_per_m2": 0.26, "asymmetry": 0, "Vzz_axis": "along c"}}}, "ground_state": {"method": "r²SCAN", "program": "dft", "energy_above_hull_meV_per_atom": 46, "magnetic_order": "none"}, "notes_on_the_results": {"notes": ["By Löwdin's projections, Sn's valence shell holds 1.33 s and 2.96 p electrons, of which the p orbital along the axis of Vzz holds 0.99 electrons, and the two across it 0.99 each on average. These counts move charge from anions to cations, so they compare only between sites with like neighbours, and to about 0.03 electron. In our tests an imbalance of under 0.2 electron followed the gradient poorly. In a few test crystals an s electron was worth about +3.6 mm/s of shift, and a p electron −0.4."]}, "run_times": {"this_property": ["r²SCAN single point with electric field gradients (8 atoms, 3,042 k-points): 15 s on 16 vCPUs (AMD EPYC).", "r²SCAN single point with electric field gradients (8 atoms, 1,400 k-points): 30 s on 4 vCPUs (AMD EPYC).", "r²SCAN single point (8 atoms, 720 k-points): 26 s on 4 vCPUs (AMD EPYC).", "Together these used 7.7 vCPU-minutes."]}}